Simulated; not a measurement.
{"formula": "Ti3Ni4Bi2Sb2", "space_group": "I-42m", "property": "Seebeck coefficient against doping and temperature", "of": {"carriers": "electrons"}, "method": {"name": "Boltzmann equation at a constant relaxation time, on r²SCAN's bands with spin–orbit coupling", "program": "The DFT code and BoltzTraP2 26.3.1", "known_error": "In our tests on 18 doped crystals with gaps under 1 eV in r²SCAN, it missed 76 measured coefficients by 24 μV/K in the median, and nine in ten by under 100."}, "notes": ["BoltzTraP2 interpolated the bands from 162 k-points that symmetry leaves distinct, and misses further points near the edges by about 2 meV.", "In an intermetallic compound of a transition metal, HSE06 can make the gap far too wide.", "Each mass is that of one parabolic band with as many electrons and the same conductivity or Seebeck coefficient. Those are of the electrons alone, and count the undoped crystal's own among them.", "The values without an axis are for grains of all orientations side by side.", "While one sign of carrier conducts, the coefficient depends on how the relaxation time changes with energy, and not on its length. The second set of values has scattering in proportion to the density of states, which in doped crystals missed measurements by more, nearly always falling short, and sometimes had the wrong sign.", "Doping only moves the Fermi level in the static crystal's bands, which is crude at 10²¹ per cm³. Phonon drag and polarons are left out, and whether the crystal can be so doped or so heated isn't calculated."], "caution": "Some of these results are doubtful; see the notes after them.", "structure": {"cell": {"a": 5.929, "c": 11.845}, "sites": [["Ti", "2a", 0, 0, 0], ["Ti", "4d", 0, 0.5, 0.25], ["Ni", "8i", 0.2351, 0.2351, 0.134], ["Bi", "4c", 0, 0.5, 0], ["Sb", "4e", 0, 0, 0.2635]], "relaxed_in": "r²SCAN", "starting_structure": "a calculated one from the Open Quantum Materials Database"}, "values": {"net_doping_per_cm3": [1e+18, 1e+19, 1e+20, 1e+21], "seebeck_coefficient_microvolt_per_K": {"300 K": [-597, -400, -214, -80], "600 K": [-247, -492, -313, -142], "900 K": [-54, -187, -351, -182]}, "seebeck_coefficient_with_scattering_by_density_of_states_microvolt_per_K": {"300 K": [-532, -335, -151, -32], "600 K": [-86, -409, -237, -78], "900 K": [71, -46, -268, -115]}, "seebeck_coefficient_by_axis_microvolt_per_K": {"a": {"300 K": [-625, -428, -240, -96], "600 K": [-47, -506, -341, -161], "900 K": [59, -84, -363, -198]}, "c": {"300 K": [-580, -383, -196, -61], "600 K": [-595, -477, -284, -116], "900 K": [-352, -394, -335, -157]}}, "conductivity_over_relaxation_time_1e18_per_ohm_m_s": {"300 K": [0.022, 0.22, 2.2, 21], "600 K": [0.048, 0.21, 2.1, 19], "900 K": [0.48, 0.51, 1.9, 17]}, "conductivity_over_relaxation_time_by_axis_1e18_per_ohm_m_s": {"a": {"300 K": [0.012, 0.12, 1.3, 17], "600 K": [0.046, 0.16, 1.5, 17], "900 K": [0.52, 0.51, 1.6, 16]}, "c": {"300 K": [0.04, 0.4, 3.8, 28], "600 K": [0.052, 0.32, 3.1, 24], "900 K": [0.39, 0.51, 2.5, 20]}}, "undoped_seebeck_coefficient_microvolt_per_K": {"300 K": 171, "600 K": 26, "900 K": -37}, "undoped_seebeck_coefficient_with_scattering_by_density_of_states_microvolt_per_K": {"300 K": 234, "600 K": 166, "900 K": 84}, "undoped_seebeck_coefficient_by_axis_microvolt_per_K": {"a": {"300 K": 630, "600 K": 229, "900 K": 75}, "c": {"300 K": -1094, "600 K": -576, "900 K": -344}}, "undoped_conductivity_over_relaxation_time_1e18_per_ohm_m_s": {"300 K": 7.2e-05, "600 K": 0.044, "900 K": 0.47}, "undoped_conductivity_over_relaxation_time_by_axis_1e18_per_ohm_m_s": {"a": {"300 K": 7.9e-05, "600 K": 0.049, "900 K": 0.52}, "c": {"300 K": 5.7e-05, "600 K": 0.033, "900 K": 0.38}}, "undoped_carriers_of_each_sign_per_cm3": {"300 K": 1400000000000000.0, "600 K": 9.8e+17, "900 K": 1.3e+19}, "fermi_level_above_the_conduction_band_bottom_eV": {"300 K": [-0.11, -0.05, 0.02, 0.15], "600 K": [-0.26, -0.17, -0.04, 0.12], "900 K": [-0.29, -0.26, -0.13, 0.08]}, "conductivity_mass_in_electron_masses": {"300 K": [1.3, 1.3, 1.3, 1.4], "600 K": [1.4, 1.4, 1.4, 1.5], "900 K": [1.5, 1.5, 1.5, 1.6]}, "seebeck_mass_in_electron_masses": {"300 K": [2.2, 2.2, 2.3, 2.8], "600 K": [2.6, 2.6, 2.6, 2.8], "900 K": [2.7, 2.7, 2.7, 2.7]}, "highest_power_factor_over_relaxation_time_1e10_W_per_m_K2_s": {"300 K": 13, "600 K": 39, "900 K": 57}, "doping_at_that_power_factor_per_cm3": {"300 K": 7e+20, "600 K": 1e+21, "900 K": 1e+21}, "seebeck_coefficient_at_that_power_factor_microvolt_per_K": {"300 K": -94, "600 K": -142, "900 K": -182}, "with_a_coefficient_of_at_least_100_microvolt_per_K": {"highest_power_factor_over_relaxation_time_1e10_W_per_m_K2_s": {"300 K": 13}, "doping_at_that_power_factor_per_cm3": {"300 K": 6e+20}, "seebeck_coefficient_at_that_power_factor_microvolt_per_K": {"300 K": -102}}, "gap_of_these_bands_eV": 0.57}, "ground_state": {"method": "r²SCAN", "program": "dft", "energy_above_hull_meV_per_atom": 0, "magnetic_order": "none"}, "notes_on_the_results": {"notes": ["The undoped crystal's own electrons and holes change the coefficient by 10 μV/K or more up to 10¹⁹ per cm³ at 600 K and up to 10²⁰ at 900 K, and the second set's often at heavier doping and lower temperature too. Those values hang on the gap, and on giving electrons and holes the same relaxation time. HSE06 gives these bands a gap of 0.63 eV.", "The bands have a gap of 0.57 eV, against a gap of 0.61 eV without spin–orbit coupling.", "Within 0.3 eV of their bottom, the conduction bands have minima at the zone-boundary point k = (0, 0, 1) (one valley), at the zone-boundary point k = (0, 0, 1) (one valley, shared by 2 bands, 0.04 eV higher) and at the zone-boundary point k = (0, 0, 1) (one valley, 0.19 eV higher). Here k is in the reciprocal axes of the conventional cell. Valleys with a barrier of under 15 meV between them count as one.", "The undoped values hang on the gap, and the coefficient above all on the assumption that electrons and holes have the same relaxation time. At 900 K the two sets disagree even in its sign, so the bands alone don't settle it. At 300 K they hold only for a perfect crystal, since a real one's defects can outnumber so few carriers. At 300 K the coefficient can be tens of μV/K off, since the sums count no state over 18 kT from the Fermi level.", "The highest power factor is sought among the dopings of 10¹⁷ to 10²¹ per cm³ that give the coefficient the carriers' own sign, and leave the Fermi level within 0.5 eV of the gap. At 600 and 900 K it is still rising at one of those limits. At 300 K its coefficient is under 100 μV/K in size, so the carriers' own conduction of heat would leave a poor thermoelectric.", "The remaining notes are on the crystal's structure and ground state.", "Without spin–orbit coupling, a narrow gap in r²SCAN of a compound of Sb, Te, Hg or Tl can be too wide as well as too narrow."]}, "run_times": {"this_property": ["r²SCAN+SOC single point with band energies, 3 runs (11 atoms, 5×5×5 k-mesh): from 24 s (bands at 27 k-points) to 52 s (bands at 111 k-points) on 16 vCPUs, summing to 1.8 min.", "BoltzTraP2, band interpolation and Boltzmann transport (11 atoms, 34 bands, 162 irreducible k-points): 11 s on 4 vCPUs (Intel Xeon).", "BoltzTraP2, band interpolation and search for valleys (11 atoms, 34 bands, 162 irreducible k-points): 3 s on 4 vCPUs (Intel Xeon).", "Together these used 29 vCPU-minutes."]}}